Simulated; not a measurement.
{"formula": "AgCd2InSe4", "space_group": "I-42m", "property": "refractive index and optical absorption", "method": {"name": "r²SCAN+rVV10 by independent particles, moved to HSE06's gap, without excitons, local fields, phonons or spin–orbit coupling", "program": "dft", "known_error": "In our tests on 54 crystals with direct gaps over 1.2 eV, it missed the refractive index measured below the gap by 3% on average, while Abbe numbers were about a quarter too high, and absorption near the edge was often only half the measured."}, "notes": ["The onsets share the error of HSE06's gap. In our tests on 80 compounds of Cu or Ag, HSE06 missed the measured gap by 0.35 eV on average, and was usually too narrow.", "The remaining notes are on the crystal's structure and ground state.", "r²SCAN+rVV10 puts Cu's and Ag's filled d levels too high, so such a compound's gap is typically 0.6 to 1.1 eV too narrow, and can close."], "caution": "Some of these results are doubtful; see the notes after them.", "structure": {"cell": {"a": 6.115, "c": 11.983}, "sites": [["Ag", "2a", 0, 0, 0], ["Cd", "4d", 0, 0.5, 0.25], ["In", "2b", 0, 0, 0.5], ["Se", "8i", 0.2468, 0.2468, 0.3769]], "relaxed_in": "r²SCAN+rVV10", "starting_structure": "a calculated one from the Alexandria database"}, "values": {"refractive_index_at_long_wavelengths": 2.61, "electronic_permittivity": 6.8, "refractive_index_at_589_nm": 2.77, "refractive_index_at_589_nm_by_polarisation": {"across c": 2.79, "along c": 2.72}, "birefringence_at_long_wavelengths": 0.012, "birefringence_at_589_nm": 0.073, "abbe_number": null, "onset_of_direct_absorption_at_1_per_μm_eV": 1.28, "onset_above_band_gap_eV": 0.09, "onset_of_direct_absorption_at_10_per_μm_eV": 2.59, "direct_absorption_at_589_nm_per_μm": 6.9, "efficiency_of_an_ideal_solar_cell_0.5_μm_thick_by_direct_absorption_percent": 30.6}, "ground_state": {"method": "r²SCAN+rVV10", "program": "dft", "energy_above_hull_meV_per_atom": 1, "magnetic_order": "none"}, "notes_on_the_results": {"notes": ["Every transition is moved up by 0.55 eV, which makes the least direct gap 1.19 eV, as in HSE06. That is also its band gap.", "The transition across r²SCAN+rVV10's least direct gap, at Γ, is allowed: its Kane energy 2|p|²/m is 2.7 eV, as a mean over polarisations (0.00 across c and 8.0 along c). Another strong transition lies only 0.11 eV higher, and isn't counted.", "Some polarisation reaches 1 per μm at 1.22 eV, and at 1.32 eV all of them do, a spread of 0.10 eV. By axis, it is first reached at 1.32 eV across c and 1.22 eV along c.", "Up to 8 eV, the mean ε₂, smoothed, has peaks of 5.8 at 3.4 eV and 8.3 at 6.1 eV.", "Light of 589 nm lies above the direct gap, so the index there is the real part of a complex one, which we haven't tested and which can change fast with the wavelength. The mean index rises by 0.0232 from 656 to 486 nm, for an Abbe number of 76.1, which doesn't count, since the crystal absorbs at or near those wavelengths.", "Sunlight (AM1.5G) offers 40.3 mA/cm² above the band gap of 1.19 eV, of which a film 500 nm thick on a mirror, with no reflection at its front, absorbs 37.0. With only the radiative loss of a perfect absorber with that gap, a film's efficiency would be 30.6%.", "Spin–orbit coupling, which is left out, narrows the band gap by 0.06 eV, and may move the onsets by as much."]}, "run_times": {"this_property": ["HSE06 single point (8 atoms, 75 k-points): 37 s on 16 vCPUs (AMD EPYC).", "r²SCAN+rVV10 single point with independent-particle optics, 2 runs (8 atoms, 147 k-points): 33 s (1 k-point for the optics, 13 empty bands) and 4.2 min (41 empty bands) on 4 vCPUs (AMD EPYC).", "Together these used 29 vCPU-minutes."]}}